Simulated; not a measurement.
{"formula": "TaCrGe", "space_group": "P-62m", "property": "relaxed structure and formation energy", "method": {"name": "r²SCAN", "program": "dft", "known_error": "On magnetic metals in our tests, it missed measured formation enthalpies by 0.08 eV per atom and volumes by 2% on average. Its competing phases and elements may have used any of our builds. Put on one zero, their energies agreed within 0.13 meV per atom in nine of ten, but about one magnetic run in fifty ended in another state."}, "notes": ["A learned potential took the relaxation's first steps, and DFT finished it. No distortion of lower symmetry was looked for, except any that an order of spins or orbitals brings, so the crystal may be unstable against one.", "The values with spin–orbit coupling rest on a further run, with no atom moved and the spins started along c. All the others leave it out.", "The hull is built from a list of measured and predicted phases of these elements, in the same method. Most of those were relaxed by a learned potential and then loosely by DFT, which in a few left the potential's cell as it was.", "In our tests the cohesive energies of 22 transition metals missed by 0.4 eV per atom on average, and a compound carries its elements' errors in proportion.", "The states at the Fermi level are averaged over about 0.1 eV.", "A label such as Ge1 counts that element's sites, in the structure's order.", "The formation energy is relative to bcc Ta, antiferromagnetic bcc Cr and diamond Ge.", "Our list of phases has no other structure of this formula, so none was compared.", "r²SCAN puts the magnetic metals Cr, Fe and Co too low in energy beside many of their compounds, so one that has been made can seem unstable, most of all where that element is among its competing phases. In our tests, the formation energies of CoSb, Co₂P, Zr₂Co, HfCo₂, FeGe, FeSi and Cr₃Si lay about 0.1 to 0.2 eV per atom above measured ones, but those of Pt's alloys with Cr or Fe (CrPt₃, FePt, FePt₃ and Fe₃Pt) lay about as far below.", "r²SCAN can give a metal moments that are too large, or that the real one lacks, and can choose the wrong order."], "structure": {"cell": {"a": 6.549, "c": 3.689}, "sites": [["Ta", "3f", 0.4158, 0, 0], ["Cr", "3g", 0.7524, 0, 0.5], ["Ge", "1a", 0, 0, 0], ["Ge", "2d", "1/3", "2/3", 0.5]], "relaxed_in": "r²SCAN", "before_relaxation": {"source": "a calculated one from the Open Quantum Materials Database", "space_group": "P-62m", "cell": {"a": 6.76, "c": 3.345}, "sites": [["Ta", "3f", 0.4026, 0, 0], ["Cr", "3g", 0.7425, 0, 0.5], ["Ge", "1a", 0, 0, 0], ["Ge", "2d", "1/3", "2/3", 0.5]]}}, "values": {"formation_energy_eV_per_atom": -0.215, "energy_above_hull_meV_per_atom": 12, "cohesive_energy_eV_per_atom": 5.32, "band_gap_eV": 0.0, "states_at_fermi_level_per_eV_per_atom": 0.59, "unenhanced_sommerfeld_coefficient_mJ_per_K2_per_mol_of_atoms": 1.4, "density_g_per_cm3": 11.11, "volume_Å3_per_atom": 15.22, "magnetic_order": "ferromagnetic", "kind_of_order_is_decided_in_this_method": true, "net_moment_μB_per_formula_unit": 2.3, "formation_energy_with_spin_orbit_eV_per_atom": -0.215, "band_gap_with_spin_orbit_eV": 0.0, "states_at_fermi_level_with_spin_orbit_per_eV_per_atom": 0.61, "dimensions_of_bonding": 3, "is_polar": false, "nearest_neighbours_Å": {"Cr–Ge": 2.46, "Ta–Ge": 2.7}, "neighbours": {"Ta": "5 Ge (4 at 2.70 and 1 at 2.72 Å), 6 Cr (2 at 2.87 and 4 at 3.01 Å) and 4 Ta at 3.41 Å", "Cr": "4 Ge (2 at 2.46 and 2 at 2.51 Å), 2 Cr at 2.81 Å and 6 Ta (2 at 2.87 and 4 at 3.01 Å)", "Ge1": "6 Cr at 2.46 Å and 3 Ta at 2.72 Å", "Ge2": "3 Cr at 2.51 Å and 6 Ta at 2.70 Å"}, "shortest_distances_of_other_pairs_Å": {"Ge–Ge": 3.69}, "lowest_mixture_of_other_formulas": [{"formula": "Ta5Ge3", "space_group": "I4/mcm", "share_of_atoms": 0.533, "formation_energy_eV_per_atom": -0.418, "structure_is_from": "our own calculations"}, {"formula": "Cr5Ge3", "space_group": "I4/mcm", "share_of_atoms": 0.356, "formation_energy_eV_per_atom": -0.012, "structure_is_from": "the Materials Project"}, {"formula": "Cr", "share_of_atoms": 0.111}], "energy_above_that_mixture_meV_per_atom": 12}, "run_times": {"relaxation_and_ground_state": ["The learned potential PET-OMat, first guess at the structure, which DFT may not use (9 atoms): 10 s on 4 vCPUs (AMD EPYC).", "r²SCAN single point, 13 runs: from 10 s (9 atoms, 270 k-points, light settings) to 68 s (18 atoms, 162 k-points, spin-polarised, light settings) on 4 vCPUs (AMD EPYC), summing to 5.4 min.", "r²SCAN single point, 10 runs (spin-polarised): from 17 s (18 atoms, 180 k-points, light settings) to 66 s (18 atoms, 448 k-points) on 16 vCPUs (AMD EPYC), summing to 4.8 min.", "r²SCAN relaxation, 4 runs (spin-polarised): from 13 s (9 atoms, 396 k-points, 8 steps) to 52 s (18 atoms, 144 k-points, 6 steps) on 16 vCPUs (AMD EPYC), summing to 2.1 min.", "r²SCAN relaxation, 2 runs (9 atoms): 15 s (396 k-points, 2 steps) and 33 s (360 k-points, 8 steps) on 4 vCPUs (AMD EPYC).", "r²SCAN single point with band energies (9 atoms, 896 k-points, bands at 148 k-points, spin-polarised): 25 s on 16 vCPUs (AMD EPYC).", "r²SCAN single point with density of states (9 atoms, 200 k-points, 1,600-point k-mesh for the density of states, spin-polarised): 16 s on 16 vCPUs (AMD EPYC).", "r²SCAN+SOC single point with density of states (9 atoms, 200 k-points, 1,600-point k-mesh for the density of states): 37 s on 16 vCPUs (AMD EPYC).", "Together these used 2.6 vCPU-hours."]}}